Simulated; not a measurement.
{"series": "Capture at the (-1/-2) level of defects on a site of Si in silicon", "what_changes": "the atom that is put in", "about": "These values are gathered from the members' own records, and the series may have further members that aren't given here. A pair of members is compared in the methods that have both. The methods disagree on it if two put it in opposite orders, each by more than any stated margin, and it's otherwise too close to tell if one is within that margin. Signs are counted likewise. A percentage is null where the mean size is within the margin. Agreement between methods doesn't show that they're right.", "quantities": [{"quantity": "the level above the valence band, in eV", "methods_and_checks": ["DFT, in supercells of 120 to 224 sites, with the screened hybrid HSE06, r²SCAN with 1/ε∞ of exact exchange (DD-r²SCAN), the middle-range hybrid HISS and plain r²SCAN. Each has its own band edges and its own curves, along the line between the two charges' minima. A small v is a vacancy. HSE06's levels passed their lab check, missing 55 measured ones, mostly in Si, Ge and GaN, by 0.13 eV on average (10% of the gap), while HISS's and r²SCAN's failed it. HSE06's differences within a host missed by 0.14 eV, nearly their own mean size, its only three in oxides were about 0.4 eV too shallow, and no gate oxide or silicon nitride was checked."], "members": [{"member": "v_Si", "note": "Its own record has further notes.", "DD-r²SCAN": 0.95, "HISS": 1.27, "r²SCAN": 0.72}, {"member": "Be_Si", "note": "Its own record has further notes.", "HISS": 0.59}, {"member": "Mg_Si", "DD-r²SCAN": 0.78, "r²SCAN": 0.59}, {"member": "Mn_Si", "note": "It's outside the gap in r²SCAN.", "DD-r²SCAN": 1.03, "HISS": 1.15, "r²SCAN": 0.9}, {"member": "Co_Si", "note": "It's outside the gap in r²SCAN.", "DD-r²SCAN": 0.97, "HISS": 1.05, "r²SCAN": 0.86}, {"member": "Ni_Si", "note": "Its own record has further notes. It's outside the gap in r²SCAN.", "HISS": 1.12, "r²SCAN": 0.87}, {"member": "Cu_Si", "note": "Its own record has further notes.", "DD-r²SCAN": 0.93, "HISS": 1.1}, {"member": "Zn_Si", "note": "Its own record has further notes.", "DD-r²SCAN": 0.63, "HISS": 0.83, "r²SCAN": 0.46}, {"member": "Cd_Si", "note": "Its own record has further notes.", "DD-r²SCAN": 0.81, "r²SCAN": 0.63}]}, {"quantity": "the mean of the two charges' relaxation energies, in eV", "methods_and_checks": ["DFT, in supercells of 120 to 224 sites, with the screened hybrid HSE06, r²SCAN with 1/ε∞ of exact exchange (DD-r²SCAN), the middle-range hybrid HISS and plain r²SCAN. Each has its own band edges and its own curves, along the line between the two charges' minima. A small v is a vacancy. These missed their lab check: 20 in HSE06, mostly in GaN, were too large by 0.17 eV on average (53% of their mean), as an offset and not a factor, though changes within a host were good to 28%."], "members": [{"member": "v_Si", "note": "Its own record has further notes.", "DD-r²SCAN": 0.31, "HISS": 0.35, "r²SCAN": 0.25}, {"member": "Be_Si", "note": "Its own record has further notes. HSE06's and DD-r²SCAN's rest on an extended curve.", "HISS": 0.22}, {"member": "Mg_Si", "note": "r²SCAN's rests on an extended curve."}, {"member": "Mn_Si"}, {"member": "Co_Si", "DD-r²SCAN": 0.12}, {"member": "Ni_Si", "note": "Its own record has further notes.", "DD-r²SCAN": 0.12}, {"member": "Cu_Si", "note": "Its own record has further notes.", "HISS": 0.18, "r²SCAN": 0.08}, {"member": "Zn_Si", "note": "Its own record has further notes. r²SCAN's rests on an extended curve.", "DD-r²SCAN": 0.12, "r²SCAN": 0.06}, {"member": "Cd_Si", "note": "Its own record has further notes.", "DD-r²SCAN": 0.12, "HISS": 0.16, "r²SCAN": 0.07}]}, {"quantity": "the classical barrier to capturing an electron, in eV, where the level is in the gap and the curves give one under 2.5", "methods_and_checks": ["DFT, in supercells of 120 to 224 sites, with the screened hybrid HSE06, r²SCAN with 1/ε∞ of exact exchange (DD-r²SCAN), the middle-range hybrid HISS and plain r²SCAN. Each has its own band edges and its own curves, along the line between the two charges' minima. A small v is a vacancy. These missed their lab check: half of 16 in HSE06 were 0.12 to 2.3 eV where the measured activation energy is under 0.09, so a high one doesn't show that the real capture is slow."], "members": [{"member": "v_Si", "note": "Its own record has further notes.", "DD-r²SCAN": 0.08}, {"member": "Be_Si", "note": "Its own record has further notes."}, {"member": "Mg_Si", "note": "r²SCAN's rests on an extended curve.", "DD-r²SCAN": 0.08, "HISS": 0.08, "r²SCAN": 0.01}, {"member": "Mn_Si", "DD-r²SCAN": 0.0, "HISS": 0.06}, {"member": "Co_Si", "DD-r²SCAN": 0.01}, {"member": "Ni_Si", "note": "Its own record has further notes.", "DD-r²SCAN": 0.0, "HISS": 0.05}, {"member": "Cu_Si", "note": "Its own record has further notes.", "DD-r²SCAN": 0.04, "r²SCAN": 0.01}, {"member": "Zn_Si", "note": "Its own record has further notes."}, {"member": "Cd_Si", "note": "Its own record has further notes.", "DD-r²SCAN": 0.07, "HISS": 0.08, "r²SCAN": 0.01}]}, {"quantity": "the classical barrier to capturing a hole, in eV, where the level is in the gap and the curves give one under 2.5"}]}